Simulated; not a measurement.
{"formula": "LiMn2F6", "space_group": "C2", "property": "magnetic ordering temperature, exchange couplings and magnons", "method": {"name": "r²SCAN+U (U = 1.7 eV on Mn) fit to collinear orders' energies, with a classical Monte Carlo", "program": "The DFT code and UppASD 6.0.2", "known_error": "On oxides and fluorides with a U it was mostly too low, and came within a quarter of the measured ordering temperature for 7 of 9 in our first test but only 1 of 11 in a second, where it gave 0.1 to 2 times the measured one, and it was far too high for a ferromagnetic iodide."}, "notes": ["These values belong to the calculated collinear order, which may well not be the real one, and another order would have others.", "The couplings are from the energies of collinear orders, with the relaxed crystal held. 14 runs were made, in cells of up to 18 atoms. The k-meshes have 40 to 80 points.", "The Curie–Weiss temperature is much rougher than an ordering temperature, and can have the wrong sign where couplings compete.", "A coupling's neighbours are the number of such pairs that an atom of its first site has, on average.", "With a U the couplings and magnons may still be too strong. Classical spins order too low, which can hide that in the temperature.", "An element's sites are numbered as they come in the structure.", "The remaining notes are on the crystal's structure and ground state.", "In our tests on five chlorides and bromides, the gap in r²SCAN with a U was up to 1.5 eV too narrow. We have tested no fluoride, whose gap may be several eV too narrow.", "r²SCAN+U can choose the wrong magnetic order, or give one to a crystal that really has none."], "caution": "The crystal's structure or ground state is in some doubt; see the notes after the results.", "values": {"curie_temperature_K": 27, "mean_field_temperature_K": 69, "curie_weiss_temperature_K": 67, "model_keeps_the_order": true, "magnon_bandwidth_meV": 16, "spin_wave_stiffness_meV_Å2": 5.6, "exchange_stiffness_pJ_per_m": 0.19, "mean_spins_with_what_they_induce_μB": {"Mn1": 5.0, "Mn2": 4.0}, "chief_couplings": [{"pair": "Mn1–Mn2", "distance_Å": 3.08, "neighbours": 1, "J_meV": 9.9}, {"pair": "Mn1–Mn2", "distance_Å": 3.08, "neighbours": 2, "J_meV": 3.9}, {"pair": "Mn1–Mn2", "distance_Å": 5.31, "neighbours": 2, "J_meV": 0.16}, {"pair": "Mn2–Mn2", "distance_Å": 4.42, "neighbours": 2, "J_meV": -0.15}]}, "structure": {"cell": {"a": 5.553, "b": 8.82, "c": 4.418, "beta": 92.01}, "sites": [["Li", "2a", 0, 0, 0], ["Mn", "2b", 0, 0.3087, 0.5], ["Mn", "2b", 0, 0.657, 0.5], ["F", "4c", 0.137, 0.5018, 0.2725], ["F", "4c", 0.1455, 0.8091, 0.2731], ["F", "4c", 0.1694, 0.1504, 0.2458]], "relaxed_in": "r²SCAN+U (U = 1.7 eV on Mn)", "starting_structure": "a calculated one from the Materials Project"}, "ground_state": {"method": "r²SCAN+U", "program": "dft", "energy_above_hull_meV_per_atom": 73, "magnetic_order": "ferromagnetic", "kind_of_order_is_decided_in_this_method": false}, "notes_on_the_results": {"notes": ["They are fitted to E = −Σ J e·e over pairs of unit vectors, so a positive J favours parallel spins. There are 7 couplings, out to 5.3 Å, which take in those of longer bonds. Of the couplings, 3 are too small to tell from none, and taken as none. The fit misses the energies by 0.08 meV per spin, where those energies span 18 meV per spin.", "All of one atom's couplings add up to: Mn1 +18.0, Mn2 +17.7 meV.", "In the model this order is stable against every small turn, so no spiral, canting or other order lies lower.", "The magnons are from linear spin-wave theory without anisotropy. Their stiffness is the geometric mean of three principal values that run from 0.66 to 19 meV Å².", "With the same couplings, quantum spins that all had one S would have mean-field and Curie–Weiss temperatures (S + 1)/S times as large as these classical ones. But the model's moments differ in size, and if the real spins do too, no such factor holds.", "The remaining notes are on the crystal's structure and ground state.", "Another structure of this formula, one from the Materials Project in space group P321, lies 65 meV per atom below the crystal.", "The magnetic order is undecided, since the lowest states are too close to rank with confidence.", "The gap depends on the order: in r²SCAN+U and on the same k-points, another state, with opposed spins and no net moment, has a gap that is 0.18 eV wider."]}, "run_times": {"this_property": ["r²SCAN+U single point, 14 runs (spin-polarised): from 12 s (9 atoms, 80 k-points) to 33 s (18 atoms, 40 k-points) on 4 vCPUs (Intel Xeon), summing to 5.2 min.", "UppASD, classical Heisenberg Monte Carlo temperature scan with the model's ground state and spin waves (2 spins and 6 couplings per cell, supercells of some thousands of spins): 16 s on 16 vCPUs (AMD EPYC).", "Together these used 25 vCPU-minutes."]}}